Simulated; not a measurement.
{"formula": "AgAsS2", "space_group": "C2/c", "property": "orbital make-up of the electronic states", "method": {"name": "r²SCAN, with Löwdin's projections of the states", "program": "our DFT code", "known_error": "In our tests on 61 crystals, our DFT code and VASP agreed within 0.05 eV on a centre and 1 point on a share nine times in ten, but another choice of orbitals often changes a share by 10 to 60% of itself, and typically moves a centre by 0.1 eV, or by 0.3 for an early metal's d and 0.7 for a metal's p."}, "notes": ["Our DFT code projects the states on free atoms' orbitals, made orthogonal by Löwdin's method, and our own script averages over energy, so counts and shares are approximate.", "A shell's centre is the mean energy of the middle 80% of its filled states, over all its element's atoms, and its marks are the means around their 10% and 90% points. Its count includes its share of the bonds, so a formally empty shell has one too.", "Energies are from the valence-band top, and states are counted down to −12 eV, or −17 for As 4s, As 4p and S 3p. A shell may have gaps between its marks, so its centre is a mean and needn't be a level. Weight in a distant band can pull a mark far out, and the centre too.", "The shares of the highest filled and the lowest empty state are means over any states that are degenerate with them. Those within 0.3 eV can differ, since a flatter band nearby can outweigh that state.", "The rest of the states lies in shells that aren't named, such as most elements' outer s, or in no orbital, as between the atoms. Most metals' empty p shells aren't projected on, so their neighbours' counts and shares take in part of that weight.", "The remaining notes are on the crystal's structure and ground state.", "A real form can lie above another if it is made at high pressure or temperature. DFT can also misrank two forms, as r²SCAN puts rutile above anatase, and hcp Co above bcc.", "r²SCAN puts Cu's and Ag's filled d levels too high, so such a compound's gap is typically 0.6 to 1.1 eV too narrow, and can close."], "caution": "The crystal's structure or ground state is in some doubt; see the notes after the results.", "values": {"filled_shells": {"Ag 4d": {"electrons_per_atom": 9.9, "centre_eV": -3.06, "lower_mark_eV": -4.3, "upper_mark_eV": -1.5}, "As 4s": {"electrons_per_atom": 1.8, "centre_eV": -10.42, "lower_mark_eV": -15.3, "upper_mark_eV": -2.4}, "As 4p": {"electrons_per_atom": 2.7, "centre_eV": null, "lower_mark_eV": null, "upper_mark_eV": -1.5}, "S 3p": {"electrons_per_atom": 4.6, "centre_eV": -3.13, "lower_mark_eV": -6.4, "upper_mark_eV": -0.6}}, "shares_within_0.3_eV_of_the_valence_band_top_percent": {"S 3p": 65, "Ag 4d": 21, "As 4p": 6, "As 4s": 4, "the rest": 4}, "shares_within_0.3_eV_of_the_conduction_band_bottom_percent": {"As 4p": 42, "S 3p": 28, "As 4s": 4, "Ag 4d": 1, "the rest": 26}, "shares_of_the_highest_filled_state_percent": {"S 3p": 65, "Ag 4d": 18, "As 4p": 8, "As 4s": 5, "the rest": 4}, "shares_of_the_lowest_empty_state_percent": {"As 4p": 43, "S 3p": 26, "As 4s": 3, "Ag 4d": 2, "the rest": 26}}, "structure": {"cell": {"a": 15.256, "b": 7.884, "c": 17.439, "beta": 100.86}, "sites": [["Ag", "4e", 0, 0.1216, 0.25], ["Ag", "4e", 0, 0.6378, 0.25], ["Ag", "8f", 0.0671, 0.1166, 0.5793], ["Ag", "8f", 0.1427, 0.3855, 0.4119], ["As", "8f", 0.0932, 0.3832, 0.0876], ["As", "8f", 0.1721, 0.1142, 0.9201], ["As", "8f", 0.2469, 0.1405, 0.2311], ["S", "8f", 0.0017, 0.4078, 0.8967], ["S", "8f", 0.0687, 0.0917, 0.4126], ["S", "8f", 0.1262, 0.3267, 0.2207], ["S", "8f", 0.143, 0.1593, 0.7871], ["S", "8f", 0.2072, 0.4352, 0.5733], ["S", "8f", 0.2172, 0.032, 0.1111]], "relaxed_in": "r²SCAN", "starting_structure": "a measured one from the Crystallography Open Database"}, "ground_state": {"method": "r²SCAN", "program": "our DFT code", "energy_above_hull_meV_per_atom": 11, "magnetic_order": "none"}, "notes_on_the_results": {"notes": ["Part of As 4p lies far down, among the s bands, which pull its lower mark down to −12.6 eV, and can pull its centre too, which comes out at −4.80 eV, so neither is given as a value.", "The remaining notes are on the crystal's structure and ground state.", "The crystal lies 11 meV per atom above another structure of this formula, a measured one (COD 9008166) in space group R-3."]}, "run_times": {"this_property": ["Our DFT code, r²SCAN single point with density of states (48 atoms, 48 k-points, 256-point k-mesh for the density of states): 5.4 min on 16 vCPUs (AMD EPYC)."]}}